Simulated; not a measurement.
{"material": "P6₃/mmc Cd(0001) on Im-3m Li(111)", "family": "joints between two conductors", "design": {"substrate": "Li", "film": "Cd", "fit": 1}, "method": "One abrupt interface between two stoichiometric slabs in vacuum, at 0 K, with the film strained to the substrate. Indices are on the axes of each space group's standard setting. Each crystal was relaxed beforehand in r²SCAN+rVV10 in VASP. The learned potential PET-MAD ranked its faces and endings, and with D3 chose the arrangement, and but for magnetic metals and some other magnets set the film's thinning and inner displacements and each slab's far face, which DFT holds as they are. r²SCAN+rVV10 in our DFT code (PAW, 480 eV, dipole correction) relaxed up to 6 Å on each side of the interface, and the same atoms of each slab alone, for up to three pairs of endings. The values are those of the pair with the highest work of separation less the cost of its two cuts, which is the potential's less what the bare slabs gain in DFT.", "check_against_measurements": {"summary": "The works were compared with published values for 30 pairs. The 6 pairs of solid elements, whose values rest on estimated surface energies, were 0.27 J/m² off (root mean square), but the 24 of a metal on a carbide, nitride or boride, mostly measured as liquid drops and then raised by 28% (the median by which the solid metals' calculated surface energies exceed their liquids' measured surface tensions), were 1.3 J/m² too high on average, and their differences hardly beat predicting none (1.15 against 1.26 J/m²). The work functions of 41 faces, nearly all of elements, were 0.31 eV off, and 0.11 eV too low on average. Works between other compounds, and the distance, are unchecked. About a fifth of the library was added after this comparison: most of its magnets, ordered alloys and semimetals, every crystal of over 24 atoms, and those with Pr, Nd or a noble gas.", "properties": {"work of separation": {"bar": "missed, with an error in a change of 1.18 J/m², against a bar of 0.45 and 1.44 for predicting no change", "least_change_taken_as_resolved": "1.45 J/m²"}, "contact potential": {"bar": "missed, with an error in a change of 0.41 eV, against a bar of 0.30 and 0.82 for predicting no change", "least_change_taken_as_resolved": "0.45 eV"}}}, "warnings": ["Nothing tests how far the two crystals would react in time, or whether this interface could be grown. Other faces, endings or oxygen contents can give very different values."], "caution": "Some of these results are doubtful; see the notes after them.", "substrate": {"formula": "Li", "space_group": "Im-3m", "lattice_lengths_A": [3.474, 3.474, 3.474], "face": "(111)", "cells_in_the_ending": 1, "outer_planes_before_relaxing": "Li, Li at 1.0 Å, Li at 2.0 Å", "bare_work_function_eV": 2.88}, "film": {"formula": "Cd", "space_group": "P6_3/mmc", "lattice_lengths_A": [2.981, 2.981, 5.549], "face": "(0001)", "cells_in_the_ending": 1, "outer_planes_before_relaxing": "Cd, Cd at 2.8 Å", "note": "The lattice lengths are the unstrained crystal's, and the bare levels the strained film's.", "bare_work_function_eV": 3.83}, "fit": "19 cells of Cd(0001) on 7 of Li(111), with [7-810] along [2-31], in 146.3 Å² and 179 atoms; the film is strained by +0.0% and +0.0% in the plane and +0.0% along its normal", "values": {"work_of_separation_J_per_m2": 1.27, "shortest_distance_across_A": 2.71, "contact_potential_eV": 0.94}, "standard_errors": {}, "definitions": {"work_of_separation_J_per_m2": "The energy to part the interface into two relaxed slabs, with the film still strained.", "shortest_distance_across_A": "The shortest distance between an atom of the substrate and one of the film.", "contact_potential_eV": "The film's work function less the substrate's, on the bare faces that join."}, "search": ["the learned potential PET-MAD, with D3's dispersion, relaxed 32 placings, and has a work of separation of 1.48 J/m² for this one", "Cd ends, before relaxing and in one cell of its face, in Cd, Cd at 2.8 Å"], "other_endings": [], "bonding": "shortest distance across 2.71 Å (Cd–Li, the film's atom first); contacts within 1.17 times their covalent radii and 0.7 Å of both atoms' shortest: Cd–Li 43.7 per nm² at 2.71–3.12 Å", "structure": {"cell_A": [[-2.456, 12.764, 0.0], [-9.826, -8.509, 0.0], [0.0, 0.0, 38.4]], "symbols": "Li Li Li Li Li Li Li Li Li Li Li Li Li Li Li Li Li Li Li Li Li Li Li Li Li Li Li Li Li Li Li Li Li Li Li Li Li Li Li Li Li Li Li Li Li Li Li Li Li Li Li Li Li Li Li Li Li Li Li Li Li Li Li Li Li Li Li Li Li Li Li Li Li Li Li Li Li Li Li Li Li Li Li Li Cd Cd Cd Cd Cd Cd Cd Cd Cd Cd Cd Cd Cd Cd Cd Cd Cd Cd Cd Cd Cd Cd Cd Cd Cd Cd Cd Cd Cd Cd Cd Cd Cd Cd Cd Cd Cd Cd Cd Cd Cd Cd Cd Cd Cd Cd Cd Cd Cd Cd Cd Cd Cd Cd Cd Cd Cd Cd Cd Cd Cd Cd Cd Cd Cd Cd Cd Cd Cd Cd Cd Cd Cd Cd Cd Cd Cd Cd Cd Cd Cd Cd Cd Cd Cd Cd Cd Cd Cd Cd Cd Cd Cd Cd Cd", "substrate_atoms": 84, "positions_from_the_learned_potential_A": [[-4.9, -2.82, 7.36], [-7.36, -1.41, 8.7], [-7.36, -4.25, 9.36], [-4.91, -2.83, 10.39], [-7.36, -1.42, 11.52], [-7.37, -4.25, 12.39], [-4.91, -2.84, 13.26], [-7.13, -1.47, 14.58], [-7.66, -4.29, 15.2], [-4.92, -2.86, 16.18], [-7.64, -2.83, 17.69], [-6.21, -5.31, 17.51], [-7.36, 1.43, 7.36], [-9.82, 2.85, 8.7], [-9.82, 0.01, 9.36], [-7.36, 1.43, 10.39], [-9.82, 2.84, 11.52], [-9.83, 0.0, 12.39], [-7.34, 1.39, 13.33], [-9.83, 2.84, 14.45], [-9.46, -0.17, 15.29], [-7.47, 1.88, 16.2], [-9.83, 2.81, 18.05], [-9.67, -0.3, 18.16], [-2.45, 1.43, 7.36], [-4.91, 2.85, 8.7], [-4.91, 0.01, 9.36], [-2.45, 1.43, 10.39], [-4.91, 2.84, 11.52], [-4.91, 0.0, 12.39], [-2.52, 1.39, 13.45], [-5.0, 2.95, 14.49], [-4.78, 0.25, 15.21], [-2.24, 1.81, 16.57], [-4.87, 2.4, 17.7], [-6.38, -0.51, 17.51], [-4.9, 5.69, 7.36], [-7.36, 7.1, 8.7], [-7.36, 4.26, 9.36], [-4.91, 5.68, 10.39], [-7.36, 7.09, 11.52], [-7.37, 4.25, 12.39], [-4.9, 5.73, 13.45], [-7.47, 7.3, 14.58], [-7.4, 4.64, 15.29], [-4.71, 5.23, 16.56], [-6.03, 7.5, 17.7], [-7.21, 4.52, 18.18], [-9.82, 5.69, 7.36], [-9.82, -5.66, 8.7], [-9.82, -8.5, 9.36], [-9.82, 5.68, 10.39], [-9.82, -5.67, 11.52], [0.0, 0.0, 12.39], [-9.83, 5.7, 13.33], [-9.9, -5.83, 14.49], [-0.35, -0.22, 15.29], [-10.18, 5.32, 16.2], [-9.49, -5.43, 17.69], [-0.35, -0.02, 18.18], [-9.82, -2.82, 7.36], [-2.45, 7.1, 8.7], [-2.45, 4.26, 9.36], [-9.82, -2.83, 10.39], [-2.45, 7.09, 11.52], [-2.46, 4.25, 12.39], [-9.77, -2.87, 13.43], [-2.29, 7.11, 14.49], [-2.45, 4.27, 15.23], [-10.24, -2.83, 16.51], [-2.84, 7.21, 17.67], [-2.46, 4.22, 19.24], [-2.45, 9.94, 7.36], [-2.45, -1.41, 8.7], [-4.91, 8.52, 9.36], [-2.45, 9.93, 10.39], [-2.45, -1.42, 11.52], [-4.91, 8.51, 12.39], [-2.49, 9.92, 13.32], [-2.61, -1.62, 14.58], [-4.77, 8.24, 15.21], [-2.01, 9.78, 16.19], [-3.52, -0.5, 17.7], [-4.61, 9.99, 17.51], [-2.96, 5.81, 31.04], [-1.28, 5.44, 28.23], [-2.96, 5.81, 25.51], [-1.22, 5.3, 22.33], [-2.09, 7.22, 20.32], [-8.0, 6.93, 31.04], [-6.32, 6.56, 28.23], [-8.0, 6.93, 25.51], [-6.25, 6.56, 22.76], [-7.47, 6.86, 20.08], [-5.8, 4.92, 31.04], [-4.12, 4.54, 28.23], [-5.8, 4.92, 25.51], [-4.05, 4.63, 22.55], [-4.81, 5.66, 19.43], [-3.6, 2.9, 31.04], [-1.93, 2.53, 28.23], [-3.6, 2.9, 25.51], [-2.04, 2.54, 22.55], [-5.22, 3.03, 20.36], [-0.76, 3.8, 31.04], [-8.91, -5.09, 28.23], [-0.76, 3.8, 25.51], [-8.84, -5.07, 22.93], [-9.89, -6.09, 20.35], [-8.39, -6.73, 31.04], [-9.17, 5.66, 28.23], [-8.39, -6.73, 25.51], [-9.13, 5.7, 22.62], [-9.98, 5.57, 18.93], [-8.65, 4.02, 31.04], [-6.97, 3.65, 28.23], [-8.65, 4.02, 25.51], [-6.86, 3.64, 23.0], [-8.31, 3.78, 20.53], [-6.45, 2.0, 31.04], [-4.77, 1.63, 28.23], [-6.45, 2.01, 25.51], [-4.8, 1.56, 22.91], [-7.37, 1.56, 18.92], [-4.25, -0.01, 31.04], [-2.57, -0.38, 28.23], [-4.25, -0.01, 25.51], [-2.6, -0.31, 22.79], [-4.96, 0.04, 20.1], [-4.51, 10.74, 31.04], [-2.83, 10.37, 28.23], [-4.51, 10.74, 25.51], [-2.86, 10.35, 22.53], [-2.22, -1.43, 20.08], [-1.41, 0.88, 31.04], [-9.55, -8.0, 28.23], [-1.41, 0.89, 25.51], [-9.6, -7.89, 23.0], [-2.56, 1.46, 19.46], [-11.49, 3.12, 31.04], [-9.81, 2.75, 28.23], [-11.49, 3.13, 25.51], [-9.82, 2.76, 23.01], [-11.41, 3.61, 20.52], [-9.29, 1.11, 31.04], [-7.61, 0.74, 28.23], [-9.29, 1.11, 25.51], [-7.62, 0.7, 22.61], [-9.73, 1.0, 20.54], [-7.1, -0.91, 31.04], [-5.42, -1.28, 28.23], [-7.09, -0.91, 25.51], [-5.48, -1.34, 22.71], [-7.54, -1.26, 20.08], [-4.9, -2.92, 31.04], [-5.67, 9.47, 28.23], [-4.9, -2.92, 25.51], [-5.69, 9.57, 22.74], [-4.91, -2.87, 18.98], [-5.16, 7.83, 31.04], [-3.48, 7.45, 28.23], [-5.16, 7.83, 25.51], [-3.52, 7.49, 22.92], [-4.81, 8.45, 20.11], [-2.31, 8.72, 31.04], [-10.46, -0.16, 28.23], [-2.31, 8.72, 25.51], [-10.53, -0.29, 22.99], [-2.31, 9.8, 18.91], [-9.94, -1.8, 31.04], [-8.26, -2.17, 28.23], [-9.94, -1.8, 25.51], [-8.3, -2.24, 22.79], [-9.86, -2.96, 19.34], [-7.74, -3.82, 31.04], [-6.06, -4.19, 28.23], [-7.74, -3.82, 25.51], [-5.97, -4.2, 22.7], [-7.46, -4.35, 20.11]], "relaxed_positions_A": [[-4.9, -2.82, 7.36], [-7.36, -1.41, 8.7], [-7.36, -4.25, 9.36], [-4.91, -2.83, 10.39], [-7.36, -1.42, 11.52], [-7.37, -4.25, 12.39], [-4.92, -2.83, 13.28], [-7.14, -1.46, 14.61], [-7.66, -4.28, 15.22], [-4.92, -2.86, 16.18], [-7.66, -2.8, 17.7], [-6.23, -5.27, 17.54], [-7.36, 1.43, 7.36], [-9.82, 2.85, 8.7], [-9.82, 0.01, 9.36], [-7.36, 1.43, 10.39], [-9.82, 2.84, 11.52], [-9.83, 0.0, 12.39], [-7.35, 1.4, 13.35], [-9.82, 2.83, 14.49], [-9.49, -0.16, 15.28], [-7.46, 1.84, 16.21], [-9.83, 2.81, 18.04], [-9.65, -0.3, 18.15], [-2.45, 1.43, 7.36], [-4.91, 2.85, 8.7], [-4.91, 0.01, 9.36], [-2.45, 1.43, 10.39], [-4.91, 2.84, 11.52], [-4.91, 0.0, 12.39], [-2.51, 1.39, 13.47], [-5.01, 2.94, 14.52], [-4.78, 0.25, 15.23], [-2.22, 1.8, 16.57], [-4.85, 2.4, 17.73], [-6.34, -0.51, 17.54], [-4.9, 5.69, 7.36], [-7.36, 7.1, 8.7], [-7.36, 4.26, 9.36], [-4.91, 5.68, 10.39], [-7.36, 7.09, 11.52], [-7.37, 4.25, 12.39], [-4.9, 5.72, 13.47], [-7.46, 7.29, 14.61], [-7.41, 4.62, 15.29], [-4.72, 5.25, 16.54], [-6.05, 7.49, 17.71], [-7.22, 4.51, 18.18], [-9.82, 5.69, 7.36], [-9.82, -5.66, 8.7], [-9.82, -8.5, 9.36], [-9.82, 5.68, 10.39], [-9.82, -5.67, 11.52], [0.0, 0.0, 12.39], [-9.84, 5.7, 13.35], [-9.88, -5.82, 14.53], [-0.32, -0.21, 15.3], [-10.15, 5.35, 16.21], [-9.48, -5.44, 17.71], [-0.34, -0.04, 18.19], [-9.82, -2.82, 7.36], [-2.45, 7.1, 8.7], [-2.45, 4.26, 9.36], [-9.82, -2.83, 10.39], [-2.45, 7.09, 11.52], [-2.46, 4.25, 12.39], [-9.78, -2.87, 13.45], [-2.3, 7.12, 14.52], [-2.47, 4.26, 15.23], [-10.24, -2.85, 16.5], [-2.83, 7.21, 17.68], [-2.46, 4.21, 19.19], [-2.45, 9.94, 7.36], [-2.45, -1.41, 8.7], [-4.91, 8.52, 9.36], [-2.45, 9.93, 10.39], [-2.45, -1.42, 11.52], [-4.91, 8.51, 12.39], [-2.48, 9.92, 13.35], [-2.6, -1.61, 14.62], [-4.76, 8.24, 15.22], [-2.04, 9.8, 16.2], [-3.47, -0.5, 17.71], [-4.62, 9.97, 17.54], [-2.98, 5.83, 31.05], [-1.3, 5.45, 28.24], [-2.98, 5.83, 25.52], [-1.25, 5.34, 22.44], [-2.08, 7.21, 20.34], [-8.03, 6.95, 31.05], [-6.35, 6.57, 28.24], [-8.03, 6.95, 25.52], [-6.26, 6.56, 22.83], [-7.48, 6.84, 20.13], [-5.83, 4.93, 31.05], [-4.15, 4.56, 28.24], [-5.83, 4.93, 25.52], [-4.06, 4.6, 22.63], [-4.79, 5.68, 19.45], [-3.63, 2.91, 31.05], [-1.95, 2.54, 28.24], [-3.63, 2.92, 25.52], [-2.0, 2.55, 22.61], [-5.22, 3.05, 20.38], [-0.79, 3.81, 31.05], [-8.93, -5.07, 28.24], [-0.79, 3.81, 25.52], [-8.86, -5.05, 22.93], [-9.9, -6.09, 20.37], [-8.41, -6.71, 31.05], [-9.19, 5.68, 28.24], [-8.41, -6.71, 25.52], [-9.14, 5.7, 22.67], [-9.99, 5.58, 18.98], [-8.67, 4.03, 31.05], [-6.99, 3.66, 28.24], [-8.67, 4.04, 25.52], [-6.86, 3.64, 23.0], [-8.32, 3.78, 20.55], [-6.48, 2.02, 31.05], [-4.8, 1.65, 28.24], [-6.47, 2.02, 25.52], [-4.78, 1.58, 22.92], [-7.36, 1.57, 18.95], [-4.28, 0.0, 31.05], [-2.6, -0.37, 28.24], [-4.28, 0.0, 25.52], [-2.61, -0.31, 22.84], [-4.94, 0.04, 20.11], [-4.54, 10.75, 31.05], [-2.86, 10.38, 28.24], [-4.54, 10.75, 25.52], [-2.87, 10.38, 22.61], [-2.2, -1.41, 20.13], [-1.43, 0.9, 31.05], [-9.58, -7.98, 28.24], [-1.43, 0.9, 25.52], [-9.61, -7.9, 23.01], [-2.56, 1.46, 19.48], [-11.52, 3.14, 31.05], [-9.84, 2.77, 28.24], [-11.52, 3.14, 25.52], [-9.83, 2.76, 23.01], [-11.41, 3.6, 20.54], [-9.32, 1.12, 31.05], [-7.64, 0.75, 28.24], [-9.32, 1.12, 25.52], [-7.62, 0.72, 22.66], [-9.73, 1.01, 20.53], [-7.12, -0.89, 31.05], [-5.44, -1.26, 28.24], [-7.12, -0.89, 25.52], [-5.47, -1.33, 22.72], [-7.55, -1.23, 20.13], [-4.92, -2.91, 31.05], [-5.7, 9.48, 28.24], [-4.92, -2.91, 25.52], [-5.7, 9.54, 22.78], [-4.92, -2.86, 18.99], [-5.18, 7.84, 31.05], [-3.5, 7.47, 28.24], [-5.18, 7.84, 25.52], [-3.52, 7.48, 22.91], [-4.83, 8.45, 20.13], [-2.34, 8.74, 31.05], [-10.48, -0.14, 28.24], [-2.34, 8.74, 25.52], [-10.53, -0.27, 23.0], [-2.32, 9.8, 18.95], [-9.97, -1.79, 31.05], [-8.29, -2.16, 28.24], [-9.97, -1.79, 25.52], [-8.3, -2.23, 22.85], [-9.86, -2.99, 19.39], [-7.77, -3.8, 31.05], [-6.09, -4.18, 28.24], [-7.77, -3.8, 25.52], [-5.99, -4.2, 22.74], [-7.45, -4.32, 20.13]], "largest_force_eV_per_A": 0.048}, "notes_on_the_results": {"warnings": ["The joined cell has rearranged, moving an atom of Li in Li by 1.8 Å and an atom of Cd in Cd by 1.7 Å, and another search could end elsewhere."]}, "run_times": ["structure search with the learned potential PET-MAD and D3 (179 atoms): 241 s on 16 vCPUs (Intel Xeon).", "r²SCAN+rVV10 relaxation of a slab in our DFT code, 3 runs (84 to 179 atoms): 34 to 314 s each on 16 vCPUs (AMD EPYC, Intel Xeon).", "r²SCAN+rVV10 single point of a slab in our DFT code (179 atoms): 276 s on 60 vCPUs (AMD EPYC).", "r²SCAN+rVV10 single point of a slab in our DFT code, 2 runs (84 to 95 atoms): 54 to 309 s each on 16 vCPUs (AMD EPYC)."]}